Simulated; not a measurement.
{"formula": "CuFeCr4S8", "space_group": "F-43m", "property": "surface energy and band edges", "of": {"face": "(1 1 1)", "terminations": ["Cr, with Cu at 0.68 Å beneath it as cut", "Fe, with 3 S at 0.76 Å beneath it as cut"]}, "method": {"name": "r²SCAN on a slab", "program": "dft"}, "notes": ["Those differ slightly, which adds to the error of any difference between the runs, and can by itself fail a check.", "The cut breaks 7.1 Cr–S (2.43 Å), 2.4 Cu–S (2.28 Å) and 2.4 Fe–S (2.28 Å) bonds per nm², for the two new faces together.", "The slab's two sides differ, so its energy and stress are their means, and any pair of numbers is in the order of the terminations.", "The slab is bare and stoichiometric. A learned potential (PET-OMat) chose its cut.", "The remaining notes are on the crystal's structure and ground state.", "r²SCAN's large moments can open a gap in a chalcogenide or pnictide of Fe, Co or Ni that is really a metal, as FeSe is, though a real gap may also be over twice as wide.", "r²SCAN can choose the wrong magnetic order, or give one to a crystal that really has none."], "caution": "Some of these results are doubtful; see the notes after them.", "values": {"mean_surface_energy_J_per_m2": null, "ionisation_energy_eV": null, "electron_affinity_eV": null}, "structure": {"cell": {"a": 9.907}, "sites": [["Cu", "4a", 0, 0, 0], ["Fe", "4c", 0.25, 0.25, 0.25], ["Cr", "16e", 0.6272, 0.6272, 0.6272], ["S", "16e", 0.3826, 0.3826, 0.3826], ["S", "16e", 0.8669, 0.8669, 0.8669]], "relaxed_in": "r²SCAN", "starting_structure": "a measured one from the Crystallography Open Database", "slab": {"atoms": 42, "thickness_A": 17.2, "surface_cell": {"a": 7.01, "b": 7.01, "gamma": 120.0}}}, "ground_state": {"method": "r²SCAN", "program": "dft", "energy_above_hull_meV_per_atom": 0, "magnetic_order": "ferrimagnetic"}, "notes_on_the_results": {"notes": ["As cut, the slab seems to have an electric field inside, from a polar cut or from charge that passes between its sides, and it wasn't relaxed. Another termination of this face needn't have one. Such a field tilts a slab's levels, and makes its energy depend on its thickness. So its figures are unreliable, and none is given as a value."], "on_the_method": {"known_error": "None applies, since it gives no value."}}, "run_times": {"this_property": ["The learned potential PET-OMat, first guess at the structure, which DFT may not use (14 atoms): 9 s on 4 vCPUs (AMD EPYC).", "The learned potential PET-OMat, screening and relaxations of candidate slabs, 6 runs: from 46 s (at most 96 atoms, 1 face) to 4.0 min (at most 96 atoms, 7 faces) on 16 vCPUs (Intel Xeon), summing to 12 min.", "r²SCAN single point, 20 runs (spin-polarised): from 31 s (42 atoms, 16 k-points, cell with vacuum) to 10 min (84 atoms, 64 k-points, cell with vacuum) on 16 vCPUs (AMD EPYC), summing to 67 min.", "r²SCAN single point, 6 runs (14 atoms, spin-polarised): from 42 s (96 k-points) to 91 s (120 k-points) on 4 vCPUs (AMD EPYC), summing to 6.6 min.", "r²SCAN single point, 4 runs (spin-polarised, cell with vacuum): from 7.8 min (84 atoms, 40 k-points) to 31 min (112 atoms, 32 k-points) on 32 vCPUs, summing to 58 min.", "r²SCAN relaxation in a fixed cell, 6 runs (spin-polarised, cell with vacuum): from 74 s (42 atoms, 12 k-points, 5 steps) to 9.2 min (56 atoms, 8 k-points, 14 steps) on 16 vCPUs (AMD EPYC), summing to 29 min.", "r²SCAN relaxation in a fixed cell (112 atoms, 18 k-points, spin-polarised, cell with vacuum, 5 steps): 9.3 min on 32 vCPUs (AMD EPYC).", "r²SCAN relaxation in a fixed cell (84 atoms, 18 k-points, spin-polarised, cell with vacuum, 7 steps): 2.9 h on 16 vCPUs (AMD EPYC).", "r²SCAN single point with band energies, 2 runs (spin-polarised, cell with vacuum): 7.5 min (84 atoms, 40 k-points, bands at 17 k-points) and 43 min (112 atoms, 32 k-points, bands at 15 k-points) on 32 vCPUs.", "r²SCAN single point with band energies, 2 runs (14 atoms, bands at 1 k-point, spin-polarised): 11 s (3×3×3 k-mesh) and 14 s (4×4×4 k-mesh) on 4 vCPUs (AMD EPYC).", "r²SCAN single point with band energies (70 atoms, 12 k-points, bands at 14 k-points, spin-polarised, cell with vacuum): 3.5 min on 16 vCPUs (AMD EPYC).", "HSE06 single point with band energies (14 atoms, 3×3×3 k-mesh, bands at 1 k-point, spin-polarised): 38 s on 16 vCPUs (AMD EPYC).", "HSE06 single point, unfinished (56 atoms, 6 k-points, spin-polarised, cell with vacuum): 5.0 h on 32 vCPUs (AMD EPYC).", "HSE06 single point (42 atoms, 6 k-points, spin-polarised, cell with vacuum): 61 min on 16 vCPUs (AMD EPYC).", "HSE06 single point, out of memory (70 atoms, 9 k-points, spin-polarised, cell with vacuum): 38 s on 32 vCPUs (AMD EPYC).", "Together these used 315 vCPU-hours.", "These runs were for 6 cuts of its faces together."]}}